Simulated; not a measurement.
{"series": "on bare Mo(110): first MCl₅ dissociates at its bond to Cl; and in this step the fragment gives Cl to the face", "what_changes": "the central atom M", "about": "These values are gathered from the members' own records, and the series may have further members that aren't given here. A pair of members is compared in the methods that have both. The methods disagree on it if two put it in opposite orders, each by more than any stated margin, and it's otherwise too close to tell if one is within that margin. Signs are counted likewise. A percentage is null where the mean size is within the margin. Agreement between methods doesn't show that they're right.", "quantities": [{"quantity": "the barrier from the lowest earlier minimum on the surface to the saddle, in eV", "methods_and_checks": ["Plane-wave PAW DFT on slabs in the DFT code, with no zero-point terms. A learned potential proposed the structures, r²SCAN+rVV10 converged them, and any other method is a single point on those. This sort of step hasn't been checked against measurements. Where 17 of our saddles' energies from the gas were set against experiments, mostly for small molecules on silicon and metals, r²SCAN+rVV10 was off by 0.38 eV on average (70% of their mean size), and too low in 16. On the same structures the error was 0.30 eV (55%) in rev-vdW-DF2, 0.28 eV (51%) in RPBE. RPBE has no dispersion term, so can put a state that dispersion binds, as it does a large adsorbed molecule, far too high. The methods' agreement is therefore also counted without it."], "members": [{"member": "Mo", "note": "Its own record lists a doubt.", "r²SCAN+rVV10": 0.2, "rev-vdW-DF2": 0.18, "RPBE": 0.22}, {"member": "W", "note": "Its own record lists a doubt. It counts from a metastable form of the surface, which other members may not.", "r²SCAN+rVV10": 0.17, "rev-vdW-DF2": 0.16, "RPBE": 0.23}], "agreement": {"margin": 0.03, "all methods but RPBE": {"on_each_member's_sign": {"agree": 2, "disagree": 0}, "on_each_pair's_order": {"agree": 0, "disagree": 0, "too_close_to_tell": 1}}, "all methods": {"on_each_member's_sign": {"agree": 2, "disagree": 0}, "on_each_pair's_order": {"agree": 0, "disagree": 0, "too_close_to_tell": 1}}, "rev-vdW-DF2 against r²SCAN+rVV10": {"on_each_member's_sign": {"agree": 2, "disagree": 0}, "on_each_pair's_order": {"agree": 0, "disagree": 0, "too_close_to_tell": 1}, "mean_difference": -0.015, "mean_absolute_difference_as_percent_of_the_mean_size": 8.1, "mean_absolute_difference_in_changes_between_members_as_percent_of_their_mean_size": null}, "RPBE against r²SCAN+rVV10": {"on_each_member's_sign": {"agree": 2, "disagree": 0}, "on_each_pair's_order": {"agree": 0, "disagree": 0, "too_close_to_tell": 1}, "mean_difference": 0.04, "mean_absolute_difference_as_percent_of_the_mean_size": 21.6, "mean_absolute_difference_in_changes_between_members_as_percent_of_their_mean_size": null}}}, {"quantity": "the largest rise on the whole way from the reactants to the products, any desorption included, in eV", "methods_and_checks": ["Plane-wave PAW DFT on slabs in the DFT code, with no zero-point terms. A learned potential proposed the structures, r²SCAN+rVV10 converged them, and any other method is a single point on those. This sort of step hasn't been checked against measurements. Where 17 of our saddles' energies from the gas were set against experiments, mostly for small molecules on silicon and metals, r²SCAN+rVV10 was off by 0.38 eV on average (70% of their mean size), and too low in 16. On the same structures the error was 0.30 eV (55%) in rev-vdW-DF2, 0.28 eV (51%) in RPBE. RPBE has no dispersion term, so can put a state that dispersion binds, as it does a large adsorbed molecule, far too high. The methods' agreement is therefore also counted without it."], "members": [{"member": "Mo", "note": "Its own record lists a doubt.", "r²SCAN+rVV10": 0.2, "rev-vdW-DF2": 0.18, "RPBE": 0.22}, {"member": "W", "note": "Its own record lists a doubt. It counts from a metastable form of the surface, which other members may not.", "r²SCAN+rVV10": 0.17, "rev-vdW-DF2": 0.16, "RPBE": 0.23}], "agreement": {"margin": 0.03, "all methods but RPBE": {"on_each_member's_sign": {"agree": 2, "disagree": 0}, "on_each_pair's_order": {"agree": 0, "disagree": 0, "too_close_to_tell": 1}}, "all methods": {"on_each_member's_sign": {"agree": 2, "disagree": 0}, "on_each_pair's_order": {"agree": 0, "disagree": 0, "too_close_to_tell": 1}}, "rev-vdW-DF2 against r²SCAN+rVV10": {"on_each_member's_sign": {"agree": 2, "disagree": 0}, "on_each_pair's_order": {"agree": 0, "disagree": 0, "too_close_to_tell": 1}, "mean_difference": -0.015, "mean_absolute_difference_as_percent_of_the_mean_size": 8.1, "mean_absolute_difference_in_changes_between_members_as_percent_of_their_mean_size": null}, "RPBE against r²SCAN+rVV10": {"on_each_member's_sign": {"agree": 2, "disagree": 0}, "on_each_pair's_order": {"agree": 0, "disagree": 0, "too_close_to_tell": 1}, "mean_difference": 0.04, "mean_absolute_difference_as_percent_of_the_mean_size": 21.6, "mean_absolute_difference_in_changes_between_members_as_percent_of_their_mean_size": null}}}, {"quantity": "the reaction energy, in eV", "methods_and_checks": ["Plane-wave PAW DFT on slabs in the DFT code, with no zero-point terms. A learned potential proposed the structures, r²SCAN+rVV10 converged them, and any other method is a single point on those. This sort of step hasn't been checked against measurements. Where 17 of our saddles' energies from the gas were set against experiments, mostly for small molecules on silicon and metals, r²SCAN+rVV10 was off by 0.38 eV on average (70% of their mean size), and too low in 16. On the same structures the error was 0.30 eV (55%) in rev-vdW-DF2, 0.28 eV (51%) in RPBE. RPBE has no dispersion term, so can put a state that dispersion binds, as it does a large adsorbed molecule, far too high. The methods' agreement is therefore also counted without it."], "members": [{"member": "Mo", "note": "Its own record lists a doubt.", "r²SCAN+rVV10": -0.12, "rev-vdW-DF2": -0.12, "RPBE": -0.15}, {"member": "W", "note": "Its own record lists a doubt. It counts from a metastable form of the surface, which other members may not.", "r²SCAN+rVV10": -0.04, "rev-vdW-DF2": 0.0, "RPBE": 0.13}], "agreement": {"margin": 0.03, "all methods but RPBE": {"on_each_member's_sign": {"agree": 1, "disagree": 0, "too_close_to_tell": 1}, "on_each_pair's_order": {"agree": 1, "disagree": 0}}, "all methods": {"on_each_member's_sign": {"agree": 1, "disagree": 1}, "on_each_pair's_order": {"agree": 1, "disagree": 0}}, "rev-vdW-DF2 against r²SCAN+rVV10": {"on_each_member's_sign": {"agree": 1, "disagree": 0, "too_close_to_tell": 1}, "on_each_pair's_order": {"agree": 1, "disagree": 0}, "mean_difference": 0.02, "mean_absolute_difference_as_percent_of_the_mean_size": 25.0, "mean_absolute_difference_in_changes_between_members_as_percent_of_their_mean_size": 50.0}, "RPBE against r²SCAN+rVV10": {"on_each_member's_sign": {"agree": 1, "disagree": 1}, "on_each_pair's_order": {"agree": 1, "disagree": 0}, "mean_difference": 0.07, "mean_absolute_difference_as_percent_of_the_mean_size": 125.0, "mean_absolute_difference_in_changes_between_members_as_percent_of_their_mean_size": 250.0}}}]}